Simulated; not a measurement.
{"formula": "Ca2Pd3Al4Si", "space_group": "P-4m2", "property": "electric field gradients and quadrupole couplings", "method": {"name": "r²SCAN", "program": "our DFT code", "known_error": "In our tests on 74 crystals, 83 quadrupole couplings of various elements lay typically 10% from the measured ones, and within 25% four times in five, though small ones can be far off."}, "notes": ["The gradients are for atoms at rest. Vzz is the tensor's principal value of largest size. A coupling is the size of eQVzz/h, for the isotope's tabulated quadrupole moment Q (Stone, IAEA, INDC(NDS)-0833, 2021). A site's number counts its element's sites in the structure's order."], "caution": "Some of these results are doubtful; see the notes after them.", "structure": {"cell": {"a": 4.166, "c": 10.798}, "sites": [["Ca", "2g", 0, 0.5, 0.2485], ["Pd", "1a", 0, 0, 0], ["Pd", "2g", 0, 0.5, 0.6328], ["Al", "1c", 0.5, 0.5, 0.5], ["Al", "1d", 0, 0, 0.5], ["Al", "2g", 0, 0.5, 0.865], ["Si", "1b", 0.5, 0.5, 0]], "relaxed_in": "r²SCAN", "starting_structure": "a calculated one from the Alexandria database"}, "values": {"sites": {"Ca": {"Vzz_1e21_V_per_m2": 1.7, "asymmetry": 0.39, "isotope": "43Ca", "quadrupole_coupling_size_MHz": 1.67, "highest_NQR_line_MHz": 0.353}, "Pd1": {"Vzz_1e21_V_per_m2": null}, "Pd2": {"Vzz_1e21_V_per_m2": -3.74, "asymmetry": 0.35, "isotope": "105Pd", "quadrupole_coupling_size_MHz": 59.6, "highest_NQR_line_MHz": 17.5}, "Al1": {"Vzz_1e21_V_per_m2": -0.35, "asymmetry": 0.0, "Vzz_axis": "along c", "isotope": "27Al", "quadrupole_coupling_size_MHz": 1.25, "highest_NQR_line_MHz": 0.375}, "Al2": {"Vzz_1e21_V_per_m2": -0.23, "asymmetry": 0.0, "Vzz_axis": "along c", "isotope": "27Al", "quadrupole_coupling_size_MHz": 0.825, "highest_NQR_line_MHz": 0.248}, "Al3": {"Vzz_1e21_V_per_m2": -1.02, "asymmetry": 0.87, "Vzz_axis": "along c (towards a neighbouring Pd)", "isotope": "27Al", "quadrupole_coupling_size_MHz": 3.62, "highest_NQR_line_MHz": 0.979}, "Si": {"Vzz_1e21_V_per_m2": -3.21, "asymmetry": 0.0}}}, "ground_state": {"method": "r²SCAN", "program": "our DFT code", "energy_above_hull_meV_per_atom": 112, "magnetic_order": "none"}, "notes_on_the_results": {"notes": ["In 10²¹ V/m², Vzz comes out as −1.28 (asymmetry 0.00) at Pd1. That isn't given as a value, since it changes much with the k-points.", "By Löwdin's projections, Al1's p orbital along the axis of Vzz holds 0.81 electrons, and the two across it 0.71 each on average; Al2's p orbital along the axis of Vzz holds 0.79 electrons, and the two across it 0.71 each on average; Al3's p orbital along the axis of Vzz holds 0.78 electrons, and the two across it 0.76 each on average. These counts move charge from anions to cations, so they compare only between sites with like neighbours, and to about 0.03 electron. In our tests an imbalance of under 0.2 electron followed the gradient poorly.", "The gradient at Pd2 is what is left of large parts that cancel. In our repeats of gradients over 0.3 × 10²¹ V/m² that passed our other checks, our DFT code's and VASP's sizes differed by over a quarter at 3 of 36 sites of Pd and 12 of 55 of Pt.", "At Ca, Pd2 and Si, a coarser mesh of k-points may change the gradient by up to a quarter, or by 0.04 × 10²¹ V/m² where it is small.", "Where the asymmetry is near 1, Vzz's sign and axis say little."]}, "run_times": {"this_property": ["Our DFT code, r²SCAN single point with electric field gradients (10 atoms, 2,250 k-points): 21 s on 16 vCPUs (AMD EPYC).", "Our DFT code, r²SCAN single point with electric field gradients (10 atoms, 968 k-points): 38 s on 4 vCPUs (Intel Xeon).", "Our DFT code, r²SCAN single point (10 atoms, 486 k-points): 32 s on 4 vCPUs (Intel Xeon).", "Together these used 10 vCPU-minutes."]}}